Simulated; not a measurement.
{"formula": "Fe3Rh", "space_group": "Immm", "property": "relaxed structure and formation energy", "method": {"name": "r²SCAN", "program": "dft", "known_error": "On magnetic metals in our tests, it missed measured formation enthalpies by 0.08 eV per atom and volumes by 2% on average. Its competing phases and elements may have used any of our builds. Put on one zero, their energies agreed within 0.13 meV per atom in nine of ten, but about one magnetic run in fifty ended in another state."}, "notes": ["A learned potential took the relaxation's first steps, and DFT finished it. No distortion of lower symmetry was looked for, except any that an order of spins or orbitals brings, so the crystal may be unstable against one.", "The hull is built from a list of measured and predicted phases of these elements, in the same method. Most of those were relaxed by a learned potential and then loosely by DFT, which in a few left the potential's cell as it was.", "In our tests the cohesive energies of 22 transition metals missed by 0.4 eV per atom on average, and a compound carries its elements' errors in proportion.", "The states at the Fermi level are averaged over about 0.1 eV.", "A label such as Fe1 counts that element's sites, in the structure's order.", "The formation energy is relative to ferromagnetic bcc Fe and fcc Rh.", "r²SCAN puts the magnetic metals Cr, Fe and Co too low in energy beside many of their compounds, so one that has been made can seem unstable, most of all where that element is among its competing phases. In our tests, the formation energies of CoSb, Co₂P, Zr₂Co, HfCo₂, FeGe, FeSi and Cr₃Si lay about 0.1 to 0.2 eV per atom above measured ones, but those of Pt's alloys with Cr or Fe (CrPt₃, FePt, FePt₃ and Fe₃Pt) lay about as far below.", "The calculation leaves out spin–orbit coupling, which is strong on Rh, and can change or remove the moments, and with them the order and any gap.", "r²SCAN can give a metal moments that are too large, or that the real one lacks, and can choose the wrong order."], "values": {"formation_energy_eV_per_atom": -0.147, "energy_above_hull_meV_per_atom": 17, "cohesive_energy_eV_per_atom": 5.01, "band_gap_eV": 0.0, "states_at_fermi_level_per_eV_per_atom": 0.38, "unenhanced_sommerfeld_coefficient_mJ_per_K2_per_mol_of_atoms": 0.89, "density_g_per_cm3": 8.9, "volume_Å3_per_atom": 12.61, "magnetic_order": "ferromagnetic", "kind_of_order_is_decided_in_this_method": true, "net_moment_μB_per_formula_unit": 9.65, "dimensions_of_bonding": 3, "is_polar": false, "nearest_neighbours_Å": {"Fe–Fe": 2.53, "Fe–Rh": 2.54}, "neighbours": {"Fe1": "10 Fe (4 at 2.53, 2 at 2.92 and 4 at 2.95 Å) and 4 Rh at 2.54 Å", "Fe2": "10 Fe (6 at 2.53 to 2.54 and 4 at 2.92 to 2.95 Å) and 4 Rh (2 at 2.56 and 2 at 2.92 Å)", "Rh": "12 Fe (4 at 2.54, 4 at 2.56 and 4 at 2.92 Å) and 2 Rh at 2.92 Å"}, "lowest_mixture_of_other_formulas": [{"formula": "Fe5Rh", "space_group": "C2/m", "share_of_atoms": 0.5, "formation_energy_eV_per_atom": -0.109, "structure_is_from": "Alexandria"}, {"formula": "Fe2Rh", "space_group": "I4/mmm", "share_of_atoms": 0.5, "formation_energy_eV_per_atom": -0.193, "structure_is_from": "OQMD"}], "energy_above_that_mixture_meV_per_atom": 4}, "measured": ["Measured on Fe0.75Rh0.25 (alloy): saturation moment per atom 2.39 μB (0 K)."], "structure": {"cell": {"a": 2.923, "b": 4.146, "c": 8.329}, "sites": [["Fe", "2a", 0, 0, 0], ["Fe", "4j", 0.5, 0, 0.2477], ["Rh", "2c", 0.5, 0.5, 0]], "relaxed_in": "r²SCAN", "before_relaxation": {"source": "a calculated one from the Alexandria database", "space_group": "Immm", "cell": {"a": 2.929, "b": 4.169, "c": 8.34}, "sites": [["Fe", "2a", 0, 0, 0], ["Fe", "4j", 0.5, 0, 0.2451], ["Rh", "2c", 0.5, 0.5, 0]]}}, "notes_on_the_results": {"notes": ["The crystal lies 17 meV per atom above another structure of this formula, one from Alexandria in space group P4/mmm. That structure has a formation energy of −0.165 eV per atom and 12.6 Å³ per atom, and is listed with 4 atoms in its primitive cell. On its own mesh of k-points, that structure's gap is zero in r²SCAN."]}, "run_times": {"relaxation_and_ground_state": ["The learned potential PET-OMat, first guess at the structure, which DFT may not use (4 atoms): 11 s on 4 vCPUs (AMD EPYC).", "r²SCAN single point, 11 runs: from 6 s (4 atoms, 160 k-points, spin-polarised) to 19 s (8 atoms, 324 k-points, spin-polarised, light settings) on 4 vCPUs (Intel Xeon), summing to 2.1 min.", "r²SCAN single point, 8 runs (8 atoms, spin-polarised): from 8 s (400 k-points, light settings) to 31 s (972 k-points) on 16 vCPUs, summing to 1.9 min.", "r²SCAN relaxation, 5 runs (spin-polarised): from 11 s (8 atoms, 378 k-points, 7 steps) to 39 s (4 atoms, 4,096 k-points, 6 steps) on 16 vCPUs (Intel Xeon), summing to 1.9 min.", "r²SCAN single point with band energies (4 atoms, 4,096 k-points, bands at 639 k-points, spin-polarised): 29 s on 16 vCPUs (Intel Xeon).", "Together these used 78 vCPU-minutes."]}}